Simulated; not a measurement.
{"formula": "TiRuF6", "space_group": "R-3", "property": "electric field gradients and quadrupole couplings", "method": {"name": "r²SCAN+U (U = 1.4 eV on Ti)", "program": "dft", "known_error": "In our tests on 74 crystals, none a known magnet or with a U, 83 quadrupole couplings lay typically 10% from the measured ones, but small ones can be far off, and in four salts with nearly degenerate d orbitals Fe's Mössbauer splittings were mostly 1.6 to 3 times too large."}, "notes": ["The gradients are for atoms at rest. Vzz is the tensor's principal value of largest size. A coupling is the size of eQVzz/h, for the isotope's tabulated quadrupole moment Q (Stone, IAEA, INDC(NDS)-0833, 2021).", "The remaining notes are on the crystal's structure and ground state.", "In our tests on five chlorides and bromides, the gap in r²SCAN with a U was up to 1.5 eV too narrow. We have tested no fluoride, whose gap may be several eV too narrow."], "values": {"sites": {"Ti": {"Vzz_1e21_V_per_m2": -0.85, "asymmetry": 0.0, "Vzz_axis": "along c", "isotope": "49Ti", "quadrupole_coupling_size_MHz": 5.05, "highest_NQR_line_MHz": 1.08}, "Ru": {"Vzz_1e21_V_per_m2": 1.19, "asymmetry": 0.0, "isotope": "101Ru", "quadrupole_coupling_size_MHz": 13.2, "highest_NQR_line_MHz": 3.96}, "F": {"Vzz_1e21_V_per_m2": 11.2, "asymmetry": 0.16}}}, "structure": {"cell": {"a": 5.123, "c": 13.739}, "sites": [["Ti", "3a", 0, 0, 0], ["Ru", "3b", 0, 0, 0.5], ["F", "18f", 0.0148, 0.3863, 0.7462]], "relaxed_in": "r²SCAN+U (U = 1.4 eV on Ti)", "starting_structure": "a calculated one from the Alexandria database"}, "ground_state": {"method": "r²SCAN+U", "program": "dft", "energy_above_hull_meV_per_atom": 69, "magnetic_order": "none"}, "run_times": {"this_property": ["r²SCAN+U single point with electric field gradients (8 atoms, 432 k-points): 12 s on 4 vCPUs (AMD EPYC)."]}}